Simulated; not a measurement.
{"formula": "Ba2ZnSnS5", "space_group": "Cmc2_1", "property": "spin–orbit splittings at the band edges", "method": {"name": "r²SCAN with spin–orbit coupling", "program": "dft", "known_error": "In our tests on 11 semiconductors with no atom heavier than tellurium, r²SCAN's split-off energies were typically 5% under the measured ones (in Carrier and Wei, arXiv:cond-mat/0403409), while its gaps are usually too narrow, and its spin splittings have had only one test against measurement (Sakano et al., arXiv:1205.3005)."}, "notes": ["The bands, and so the gap, were made self-consistent with spin–orbit coupling, with no atom moved."], "caution": "The crystal's structure or ground state is in some doubt; see the notes after the results.", "values": {"r²SCAN_gap_without_the_coupling_eV": 0.93, "r²SCAN_gap_with_the_coupling_eV": 0.93, "valence_top_at": "Γ", "conduction_bottom_at": "Γ", "valence_spin_splitting_meV": 0, "valence_spin_splitting_coefficient_α_eV_Å": "under 0.05", "conduction_spin_splitting_meV": 0, "conduction_spin_splitting_coefficient_α_eV_Å": "under 0.05"}, "structure": {"cell": {"a": 4.01, "b": 18.021, "c": 12.552}, "sites": [["Ba", "4a", 0, 0.1121, 0], ["Ba", "4a", 0, 0.1271, 0.3843], ["Zn", "4a", 0, 0.4369, 0.2547], ["Sn", "4a", 0, 0.2123, 0.6725], ["S", "4a", 0, 0.07, 0.6557], ["S", "4a", 0, 0.2846, 0.0367], ["S", "4a", 0, 0.305, 0.3137], ["S", "4a", 0, 0.3488, 0.6899], ["S", "4a", 0, 0.5003, 0.4094]], "relaxed_in": "r²SCAN+rVV10", "starting_structure": "a calculated one from the Alexandria database"}, "ground_state": {"method": "r²SCAN+rVV10", "program": "dft", "energy_above_hull_meV_per_atom": 49, "magnetic_order": "none"}, "notes_on_the_results": {"notes": ["Without the coupling, neither edge is a threefold level that lies clear of the other bands, so no split-off energy is given.", "Spins at the valence edge: the band's two branches lie within 1 meV of each other. Near Γ they have no splitting that is linear in k, or one with a coefficient under 0.05 eV Å. The fit gives about 0.005, which is too small to be resolved here.", "Spins at the conduction edge: the band's two branches lie within 1 meV of each other. Near Γ they have no splitting that is linear in k, or one with a coefficient under 0.05 eV Å. The fit gives about 0.019, which is too small to be resolved here.", "The remaining notes are on the crystal's structure and ground state.", "At its size, the gap in r²SCAN+rVV10 is typically 20 to 40% too narrow, by our tests, and can be under half the real one."]}, "run_times": {"this_property": ["r²SCAN single point, 2 runs (18 atoms): 19 s (24 k-points) and 33 s (80 k-points) on 4 vCPUs (AMD EPYC).", "r²SCAN single point with band energies (18 atoms, 80 k-points, bands at 69 k-points): 53 s on 16 vCPUs (Intel Xeon).", "r²SCAN single point with band energies (18 atoms, 80 k-points, bands at 4 k-points): 32 s on 4 vCPUs (AMD EPYC).", "r²SCAN+SOC single point with band energies (18 atoms, 40 k-points, with a search for the band edges over many further k-points): 65 s on 16 vCPUs (AMD EPYC).", "Together these used 37 vCPU-minutes."]}}